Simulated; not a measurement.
{"reaction": "PbEt2 → PbEt + Et", "what": "Loss of Et from diethyllead as a radical, in the gas", "ligands": {"Et": "ethyl"}, "about": "Each species is calculated as one uncharged molecule in vacuum, in its lowest form found, whatever its form in a real solid, liquid or vapour. Molecules are chosen to fill series, and some have never been made.", "series": ["Loss of Et from MEt2 as a radical, in the gas", "Loss of X from PbX2 as a radical, in the gas", "Loss of Et from PbEtₙ as a radical, in the gas"], "method": {"program": "The DFT code, in Gaussian basis sets, with all electrons and scalar relativity (X2C).", "structures": "Shapes, conformers and spins were searched with the learned potential OrbMol-v2. The lowest few of each spin were then relaxed in PBE0-D3(BJ), which also gave the harmonic vibrations. That used x2c-TZVPPall on C and H, and the energies' basis on other atoms.", "energies": "Single points on those structures, each with a search for lower electronic states, in x2c-TZVPPall (quadruple zeta from K on) with added diffuse functions, and with no counterpoise correction. Open shells are unrestricted, and so is a singlet where that lowers it. Each species has the spin that is lowest in ωB97M-V, which is the main method. ωB97M(2) is a double hybrid.", "CCSD(T)": "On restricted Hartree–Fock orbitals, in x2c-TZVPPall, plus MP2's change on going to x2c-QZVPPall with added diffuse functions. Hf to Hg instead have cc-pwCVTZ-PP and cc-pwCVQZ-PP, with core potentials. The valence is correlated, with any shells just under it, and the rest is frozen. It isn't extrapolated to a complete basis.", "thermal_terms": "An ideal gas at 1 bar, of rigid rotors with PBE0-D3(BJ)'s unscaled harmonic vibrations. The entropy of modes under about 100 cm⁻¹ is damped by Grimme's formula. Only one conformer counts, so entropies and free energies of floppy molecules are rough. All the methods share these terms, and the spin–orbit shift.", "charges_and_bond_orders": "Intrinsic charges and spin populations come from the DFT code's own form of intrinsic atomic orbitals, and bond orders are Wiberg–Mayer indices in similar orbitals.", "spin_orbit_coupling": "Its shift is that of self-consistent two-component PBE0, in a triple-zeta basis with spin–orbit core potentials on heavy atoms. A light degenerate radical has its first-order lowering instead, and a free F, Cl or Br atom has its hydride's shift plus that lowering (an atom's from the DFT code's built-in PBE atom)."}, "check_against_measurements": "On 36 measured main-group bond enthalpies (nearly all to H, halogens or alkyls, and none of them to Ga or In), ωB97M-V is off by a mean of 10 kJ/mol (3.1%), and passes the marks that were set beforehand. Its changes between like molecules are 18% off, and 40 of the 40 clear ones have the right sign. The other methods' mean errors are PBE0-D3(BJ) 4.7% on 39, r²SCAN-D4 5.4% on 39, ωB97M(2) 3.3%, CCSD(T) 3.3% on 38. Cases that the two ωB97M functionals were probably fitted to don't count for those.", "check_of_the_search": "Of 139 random reactions that were searched again, with 2.5 times the effort and other random starts, 0 of 263 species and 2 of 32 saddles came out over 4 kJ/mol lower. The largest fall in a barrier was 41 kJ/mol (13%). The reaction enthalpies moved by a mean of 0.1 kJ/mol (0.04%). That leaves out 1 whose repeat hadn't ended.", "products_less_reactants": {"enthalpy_at_298_K_kJ_per_mol": {"ωB97M-V": 161.5, "PBE0-D3(BJ)": 156.1, "r²SCAN-D4": 142.5, "ωB97M(2)": 166.5, "CCSD(T)": 165.2}, "agreement": "The 5 values agree on its sign. They span 24 kJ/mol, or 15% of ωB97M-V's.", "its_parts_kJ_per_mol": {"ωB97M-V electronic energy": 208.0, "spin–orbit shift": -35.9, "PBE0-D3(BJ) zero-point energy": -12.5, "heating to 298 K": 1.9}, "PBE0-D3(BJ)_entropy_at_298_K_J_per_mol_K": 181, "ωB97M-V_Gibbs_energy_at_1_bar_kJ_per_mol": {"298 K": 108, "500 K": 69, "700 K": 30}, "D3(BJ)_dispersion's_part_of_PBE0's_value_kJ_per_mol": 8.8}, "the_broken_bond_in_PBE0-D3(BJ)": {"ligand": "Et", "distances_Å": {"Pb–C": 2.288}, "bond_order": 0.91, "relaxed_force_constant_N_per_m": 150, "ligand's_intrinsic_charge_e": -0.29, "ligand's_Bader_charge_e": -0.38, "electronic_energy_to_part_the_unrelaxed_fragments_kJ_per_mol": 234, "their_relaxation_afterwards_kJ_per_mol": {"the rest": 0, "the ligand": -32}}, "ceilings_on_the_rate": {"method": "A rough ceiling, as no path was searched: the equilibrium constant, times the rate at which the two products would rejoin if every collision of hard spheres 5 Å across did so, and at most kT/h. A barrier to rejoining, a change of spin or the need to line up makes the real rate lower, perhaps by powers of ten. It's the forward rate alone, in the high-pressure limit, so a small molecule at a reactor's pressure can be far slower, and a surface far faster. The rates aren't checked against measurements, and an error of 10 kJ/mol changes one 8-fold at 300 °C. The methods share their entropies, whose error can be tenfold too, and isn't in the spread.", "200 °C": {"log10_of_the_rate_per_s": {"ωB97M-V": 1.7, "PBE0-D3(BJ)": 2.3, "r²SCAN-D4": 3.8, "ωB97M(2)": 1.2, "CCSD(T)": 1.3}, "spread_across_methods_in_powers_of_ten": 2.7, "in_ωB97M-V": {"set_by": "the products' parting", "ΔH_kJ_per_mol": 160, "log10_of_the_prefactor_of_exp(−ΔH/RT)_per_s": 19.4}}, "300 °C": {"log10_of_the_rate_per_s": {"ωB97M-V": 4.8, "PBE0-D3(BJ)": 5.3, "r²SCAN-D4": 6.6, "ωB97M(2)": 4.4, "CCSD(T)": 4.5}, "spread_across_methods_in_powers_of_ten": 2.2, "in_ωB97M-V": {"set_by": "the products' parting", "ΔH_kJ_per_mol": 160, "log10_of_the_prefactor_of_exp(−ΔH/RT)_per_s": 19.4}}, "400 °C": {"log10_of_the_rate_per_s": {"ωB97M-V": 7.1, "PBE0-D3(BJ)": 7.5, "r²SCAN-D4": 8.5, "ωB97M(2)": 6.7, "CCSD(T)": 6.8}, "spread_across_methods_in_powers_of_ten": 1.9, "in_ωB97M-V": {"set_by": "the products' parting", "ΔH_kJ_per_mol": 158, "log10_of_the_prefactor_of_exp(−ΔH/RT)_per_s": 19.3}}}, "species": [{"species": "PbEt2", "name": "diethyllead", "formula": "C4H10Pb", "spin": "singlet", "spins_tried": ["singlet", "triplet"], "starts_relaxed": {"by the learned potential": 38, "by DFT, until clearly higher": 5}, "in_PBE0-D3(BJ)": {"bonds_to_the_centre": [{"ligand": "Et", "count": 2, "distances_Å": {"Pb–C": 2.288}, "bond_order": 0.91, "relaxed_force_constant_N_per_m": 150, "ligand's_intrinsic_charge_e": -0.29}], "angles_degrees": {"C–Pb–C": [91]}, "centre's_charge_e": {"intrinsic": 0.58, "Bader": 0.75}, "dipole_moment_D": 0.19, "highest_filled_level_eV": -5.75, "orbital_gap_eV": 3.5, "zero_point_energy_kJ_per_mol": 333.3, "entropy_at_298_K_J_per_mol_K": 391, "strongest_harmonic_infrared_bands_[cm⁻¹,km/mol]": [[417, 38], [445, 41], [3018, 158], [3076, 71], [3101, 106]], "atoms_Å": "Pb 0.000 0.000 0.000; C 2.840 -1.103 -1.127; C 2.225 0.142 -0.511; H 2.356 -1.369 -2.070; H 3.908 -0.981 -1.340; H 2.744 -1.970 -0.468; H 2.328 1.011 -1.169; H 2.723 0.415 0.426; C -1.348 2.648 1.311; C -0.034 2.172 0.719; H -1.310 3.695 1.628; H -2.170 2.561 0.594; H -1.633 2.060 2.188; H 0.254 2.770 -0.153; H 0.791 2.269 1.433"}}, {"species": "PbEt", "name": "ethyllead", "formula": "C2H5Pb", "spin": "doublet", "⟨S²⟩_in_ωB97M-V": 0.753, "spins_tried": ["doublet", "quartet"], "starts_relaxed": {"by the learned potential": 34, "by DFT, until clearly higher": 6}, "in_PBE0-D3(BJ)": {"bonds_to_the_centre": [{"ligand": "Et", "count": 1, "distances_Å": {"Pb–C": 2.29}, "bond_order": 0.94, "relaxed_force_constant_N_per_m": 148, "ligand's_intrinsic_charge_e": -0.28}], "centre's_charge_e": {"intrinsic": 0.28, "Bader": 0.38}, "centre's_intrinsic_spin_population": 1.01, "dipole_moment_D": 0.08, "highest_filled_level_eV": -4.42, "orbital_gap_eV": 1.79, "zero_point_energy_kJ_per_mol": 165.0, "entropy_at_298_K_J_per_mol_K": 316, "strongest_harmonic_infrared_bands_[cm⁻¹,km/mol]": [[416, 32], [3016, 72], [3027, 20], [3080, 23], [3106, 40]], "atoms_Å": "Pb 0.000 0.000 0.000; C -1.202 0.877 -2.901; C 0.064 0.328 -2.265; H -2.056 0.217 -2.735; H -1.472 1.852 -2.486; H -1.099 1.005 -3.985; H 0.922 0.986 -2.442; H 0.342 -0.642 -2.694"}}, {"species": "Et", "name": "ethyl radical", "formula": "C2H5", "smiles": "[CH2]C", "spin": "doublet", "⟨S²⟩_in_ωB97M-V": 0.753}], "run_times": ["search over shapes, conformers and spins, with the learned potential OrbMol-v2, 3 runs (7 to 15 atoms): 14 to 63 s each on 4 vCPUs (AMD EPYC, Intel Xeon).", "PBE0-D3(BJ) relaxations and vibrations, in the DFT code (15 atoms): 368 s on 8 vCPUs (AMD EPYC).", "single points in four functionals, with PBE0's charges and bond orders, in the DFT code (15 atoms): 220 s on 8 vCPUs (AMD EPYC).", "PBE0-D3(BJ) relaxations and vibrations, in the DFT code, 2 runs (7 to 8 atoms): 20 to 654 s each on 4 vCPUs (AMD EPYC).", "single points in four functionals, with PBE0's charges and bond orders, in the DFT code, 2 runs (7 to 8 atoms): 19 to 164 s each on 4 vCPUs (AMD EPYC).", "PBE0 single points without and with spin–orbit coupling, in the DFT code, 3 runs (7 to 15 atoms): 6 to 44 s each on 4 vCPUs (AMD EPYC).", "CCSD(T) in a triple-zeta basis, and MP2 in a quadruple-zeta one, in the DFT code (15 atoms): 97 s on 16 vCPUs (AMD EPYC).", "CCSD(T) in a triple-zeta basis, and MP2 in a quadruple-zeta one, in the DFT code (8 atoms): 192 s on 8 vCPUs (AMD EPYC).", "CCSD(T) in a triple-zeta basis, and MP2 in a quadruple-zeta one, in the DFT code (7 atoms): 9 s on 4 vCPUs (AMD EPYC).", "PBE0-D3(BJ) single points of the two unrelaxed fragments, in the DFT code (8 atoms): 15 s on 4 vCPUs (AMD EPYC)."]}